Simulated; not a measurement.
{"formula": "Cs3W2NCl10", "space_group": "I4/mmm", "property": "refractive index and optical absorption", "method": {"name": "r²SCAN+U+rVV10 by independent particles, moved to HSE06's gap, without excitons, local fields, phonons or spin–orbit coupling", "program": "dft", "known_error": "We have no test on magnets, and in our tests on 54 other crystals with direct gaps over 1.2 eV, it missed the refractive index measured below the gap by 3% on average."}, "notes": ["In a magnet one shift for all transitions is crude, and those within an ion's own shell, which colour many such crystals, are missing. If p, d or f levels of W form a band edge, spin–orbit coupling mixes them, which can brighten a weak or forbidden transition, though not one that parity forbids.", "Spin–orbit coupling, which is left out, may change the gap and this spectrum.", "The onsets share the error of HSE06's gap. In our one test on a magnet of a 4d or 5d metal HSE06's gap was about 2 eV wider than the measured one, and in 44 magnetic insulators of 3d metals it missed by 0.7 eV on average.", "The remaining notes are on the crystal's structure and ground state.", "The magnetic orders were compared without spin–orbit coupling, which is strong on W, and can change which is lowest.", "r²SCAN+U+rVV10 can choose the wrong magnetic order, or give one to a crystal that really has none."], "caution": "Some of these results are doubtful; see the notes after them.", "structure": {"cell": {"a": 7.297, "c": 18.044}, "sites": [["Cs", "2a", 0, 0, 0], ["Cs", "4d", 0, 0.5, 0.25], ["W", "4e", 0, 0, 0.3981], ["N", "2b", 0, 0, 0.5], ["Cl", "4e", 0, 0, 0.2574], ["Cl", "16m", 0.2296, 0.2296, 0.3891]], "relaxed_in": "r²SCAN+U+rVV10 (U = 3 eV on W)", "starting_structure": "a calculated one, made by putting other elements into a structure from the Materials Project or the Crystallography Open Database and relaxing it with the learned potential PET-OMat"}, "values": {"refractive_index_at_long_wavelengths": 1.97, "electronic_permittivity": 3.9, "refractive_index_at_589_nm": 2.14, "refractive_index_at_589_nm_by_polarisation": {"across c": 2.04, "along c": 2.32}, "birefringence_at_long_wavelengths": 0.139, "birefringence_at_589_nm": 0.274, "abbe_number": null, "onset_of_direct_absorption_at_1_per_μm_eV": 2.47, "onset_above_band_gap_eV": 1.31, "onset_of_direct_absorption_at_10_per_μm_eV": 2.89, "direct_absorption_at_589_nm_per_μm": 0.076, "efficiency_of_an_ideal_solar_cell_0.5_μm_thick_by_direct_absorption_percent": 3.9}, "ground_state": {"method": "r²SCAN+U+rVV10", "program": "dft", "energy_above_hull_meV_per_atom": 52, "magnetic_order": "antiferromagnetic", "kind_of_order_is_decided_in_this_method": false}, "notes_on_the_results": {"notes": ["Every transition is moved down by 0.27 eV, which makes the least direct gap 1.18 eV, as in HSE06. The band gap in HSE06 is 1.16 eV, and without phonons nothing is absorbed between the two.", "The transition across r²SCAN+U+rVV10's least direct gap is forbidden or nearly so: its Kane energy 2|p|²/m is under 0.01 eV. The first transition at that point whose mean Kane energy is 1 eV or more lies 1.81 eV higher.", "Direct absorption that is under 1 per μm, but can still matter in a thick piece, begins at the least direct gap of 1.18 eV.", "The polarisations' onsets lie close together: their spread, from where one reaches 1 per μm to where all do, is 0.03 eV.", "Up to 8 eV, the mean ε₂, smoothed by 0.1 eV, has 5 peaks, of which the lowest in energy and the most prominent are 4.9 at 3.0 eV, 3.3 at 4.2 eV, 2.6 at 6.0 eV and 3.7 at 7.5 eV.", "Light of 589 nm lies above the direct gap, so the index there is the real part of a complex one, which we haven't tested and which can change fast with the wavelength. The mean index rises by 0.1584 from 656 to 486 nm, for an Abbe number of 7.2, which doesn't count, since the crystal absorbs at or near those wavelengths.", "Sunlight (AM1.5G) offers 41.9 mA/cm² above the band gap of 1.16 eV, of which a film 500 nm thick on a mirror, with no reflection at its front, absorbs 5.3. With only the radiative loss of a perfect absorber with that gap, a film's efficiency would be 3.9%.", "The remaining notes are on the crystal's structure and ground state.", "The magnetic order is undecided, since the lowest states are too close to rank with confidence.", "The gap in r²SCAN+U+rVV10 may be too narrow, but a U on Mo or W can also open a gap in a crystal that is really a metal."]}, "run_times": {"this_property": ["HSE06 single point with band energies (32 atoms, 8 k-points, bands at 3 k-points, spin-polarised): 31 s on 32 vCPUs (AMD EPYC).", "PBEsol+U single point (32 atoms, 4 k-points, spin-polarised): 15 s on 4 vCPUs (Intel Xeon).", "HSE06 single point (32 atoms, 8 k-points, spin-polarised): 17 s on 32 vCPUs (AMD EPYC).", "r²SCAN+U+rVV10 single point with independent-particle optics (32 atoms, 50 k-points, 318 bands, k·p interpolation between the k-points, spin-polarised): 59 s on 16 vCPUs (AMD EPYC).", "r²SCAN+U+rVV10 single point with independent-particle optics (32 atoms, 50 k-points, 1 k-point for the optics, 70 empty bands, spin-polarised): 34 s on 16 vCPUs (AMD EPYC).", "Together these used 51 vCPU-minutes."]}}